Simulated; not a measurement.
{"formula": "ErTi2Ga4", "space_group": "I4/mmm", "property": "Raman spectrum", "method": {"name": "harmonic modes at Γ, from force constants by displacements in r²SCAN", "program": "Our DFT code, with our own scripts for the modes and their symmetries", "known_error": "In our tests on 8 metals, half of 23 measured Raman lines were met within 2.1%, but three were 13 to 15% off."}, "notes": ["The lines' areas aren't calculated.", "Scattering by magnons is left out.", "The k-points can move a metal's low modes far: in our tests a denser mesh raised one by half in one metal, and made a large imaginary one real in another.", "Our tests of these vibrations against measurement had no crystal with a partly filled 4f shell in the core.", "The remaining notes are on the crystal's structure and ground state.", "Er is calculated as trivalent, with its 4f electrons held in the core, so their moment and levels are left out. Its PAW file is pslibrary's, regenerated with an added f projector that was set by agreement with VASP.", "r²SCAN can give a metal moments that are too large, or that the real one lacks, and can choose the wrong order."], "caution": "Some of these results are doubtful; see the notes after them.", "values": {"lines_allowed_by_symmetry": 6, "strongest_line_cm-1": null, "strongest_line_percent_of_area": null, "strongest_line_efficiency_1e-9_per_cm_per_sr": null, "total_efficiency_1e-9_per_cm_per_sr": null, "lines": [{"frequency_cm-1": 90, "symmetry": "Eg", "kinetic_energy_and_motion": "Ga 86%"}, {"frequency_cm-1": 130, "symmetry": "B2g", "kinetic_energy_and_motion": "Ga 100%"}, {"frequency_cm-1": 175, "symmetry": "B1g", "kinetic_energy_and_motion": "Ga 61%, Ti 39%"}, {"frequency_cm-1": 197, "symmetry": "A1g", "kinetic_energy_and_motion": "Ga 100%"}, {"frequency_cm-1": 244, "symmetry": "Eg", "kinetic_energy_and_motion": "Ti 86%"}, {"frequency_cm-1": 285, "symmetry": "B1g", "kinetic_energy_and_motion": "Ti 61%, Ga 39%"}], "optical_modes_by_where_symmetry_allows_them": {"Raman": "A1g + 2B1g + B2g + 2Eg", "infrared": "2A2u + 3Eu", "neither Raman nor infrared": "A2g + B1u"}}, "structure": {"cell": {"a": 6.647, "c": 5.529}, "sites": [["Er", "2a", 0, 0, 0], ["Ti", "4d", 0, 0.5, 0.25], ["Ga", "8h", 0.305, 0.305, 0]], "relaxed_in": "r²SCAN", "starting_structure": "a measured one from the Crystallography Open Database"}, "ground_state": {"method": "r²SCAN", "program": "our DFT code", "energy_above_hull_meV_per_atom": 7, "magnetic_order_without_4f_moments": "antiferromagnetic"}, "notes_on_the_results": {"notes": ["In r²SCAN the crystal has no gap, so any laser would be in resonance.", "A separate calculation of its harmonic spectrum, by frozen waves, found no imaginary mode at its own wavevectors."]}, "run_times": {"this_property": ["Our DFT code, r²SCAN finite-difference Γ-point phonons with their ground state (14 atoms, 360 k-points, spin-polarised): 20 min on 16 vCPUs (Intel Xeon)."]}}